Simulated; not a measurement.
{"formula": "Ga3O3N", "space_group": "P-6", "property": "orbital make-up of the electronic states", "method": {"name": "r²SCAN, with Löwdin's projections of the states", "program": "our DFT code", "known_error": "In our tests on 61 crystals, our DFT code and VASP agreed within 0.05 eV on a centre and 1 point on a share nine times in ten, but another choice of orbitals often changes a share by 10 to 60% of itself, and typically moves a centre by 0.1 eV, or by 0.3 for an early metal's d and 0.7 for a metal's p."}, "notes": ["Our DFT code projects the states on free atoms' orbitals, made orthogonal by Löwdin's method, and our own script averages over energy, so counts and shares are approximate.", "A shell's centre is the mean energy of the middle 80% of its filled states, over all its element's atoms, and its marks are the means around their 10% and 90% points. Its count includes its share of the bonds, so a formally empty shell has one too.", "What a shell has below the lowest energy that is counted, as in the 2s bands of N, O and F, is left out, so its count can be short.", "Energies are from the valence-band top, and states are counted down to −12 eV, or −17 for Ga 4s. A shell may have gaps between its marks, so its centre is a mean and needn't be a level. Weight in a distant band can pull a mark far out, and the centre too.", "The shares of the highest filled and the lowest empty state are means over any states that are degenerate with them. Those within 0.3 eV can differ, since a flatter band nearby can outweigh that state.", "The rest of the states lies in shells that aren't named, such as most elements' outer s, or in no orbital, as between the atoms.", "The remaining notes are on the crystal's structure and ground state.", "The gap in r²SCAN is typically 20 to 30% too narrow, by our tests."], "caution": "The crystal's structure or ground state is in some doubt; see the notes after the results.", "values": {"filled_shells": {"Ga 4s": {"electrons_per_atom": 0.6, "centre_eV": -7.03, "lower_mark_eV": -12.7, "upper_mark_eV": -3.7}, "Ga 4p": {"electrons_per_atom": 0.8, "centre_eV": -4.22, "lower_mark_eV": -6.5, "upper_mark_eV": -1.8}, "O 2p": {"electrons_per_atom": 4.9, "centre_eV": -4.0, "lower_mark_eV": -6.9, "upper_mark_eV": -2.0}, "N 2p": {"electrons_per_atom": 4.4, "centre_eV": -2.06, "lower_mark_eV": -5.6, "upper_mark_eV": -0.3}}, "shares_within_0.3_eV_of_the_valence_band_top_percent": {"N 2p": 76, "O 2p": 16, "Ga 4p": 5, "the rest": 3}, "shares_within_0.3_eV_of_the_conduction_band_bottom_percent": {"Ga 4s": 59, "Ga 4p": 6, "O 2p": 3, "N 2p": 2, "the rest": 31}, "shares_of_the_highest_filled_state_percent": {"N 2p": 74, "O 2p": 18, "Ga 4p": 5, "the rest": 3}, "shares_of_the_lowest_empty_state_percent": {"Ga 4s": 65, "Ga 4p": 2, "the rest": 32}}, "structure": {"cell": {"a": 8.145, "c": 6.294}, "sites": [["Ga", "3j", 0.2621, 0.0998, 0], ["Ga", "3k", 0.2551, 0.0966, 0.5], ["Ga", "6l", 0.0709, 0.5721, 0.244], ["O", "1a", 0, 0, 0], ["O", "2h", "1/3", "2/3", 0.2698], ["O", "3k", 0.3784, 0.3653, 0.5], ["O", "6l", 0.3347, 0.027, 0.253], ["N", "1b", 0, 0, 0.5], ["N", "3j", 0.0036, 0.6452, 0]], "relaxed_in": "r²SCAN", "starting_structure": "a calculated one from the Alexandria database"}, "ground_state": {"method": "r²SCAN", "program": "our DFT code", "energy_above_hull_meV_per_atom": 72, "magnetic_order": "none"}, "notes_on_the_results": {"notes": ["The remaining notes are on the crystal's structure and ground state.", "Another structure of this formula, one from the Materials Project in space group R-3m, lies 23 meV per atom below the crystal."]}, "run_times": {"this_property": ["Our DFT code, r²SCAN single point with density of states (28 atoms, 4×4×4 k-mesh, 576-point k-mesh for the density of states): 44 s on 16 vCPUs (AMD EPYC)."]}}